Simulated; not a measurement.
{"formula": "Ni6ZnSb", "space_group": "P-6m2", "property": "relaxed structure and formation energy", "method": {"name": "r²SCAN", "program": "dft", "known_error": "On magnetic metals in our tests, it missed measured formation enthalpies by 0.08 eV per atom and volumes by 2% on average. Its competing phases and elements may have used any of our builds. Put on one zero, their energies agreed within 0.13 meV per atom in nine of ten, but about one magnetic run in fifty ended in another state."}, "notes": ["A learned potential took the relaxation's first steps, and DFT finished it. No distortion of lower symmetry was looked for, except any that an order of spins or orbitals brings, so the crystal may be unstable against one.", "The values with spin–orbit coupling rest on a further run, with no atom moved and the spins started along c. All the others leave it out.", "The hull is built from a list of measured and predicted phases of these elements, in the same method. Most of those were relaxed by a learned potential and then loosely by DFT, which in a few left the potential's cell as it was.", "In our tests the cohesive energies of 22 transition metals missed by 0.4 eV per atom on average, and a compound carries its elements' errors in proportion.", "The states at the Fermi level are averaged over about 0.1 eV.", "A label such as Ni1 counts that element's sites, in the structure's order.", "The formation energy is relative to ferromagnetic fcc Ni, hcp Zn and rhombohedral Sb.", "Our list of phases has no other structure of this formula, so none was compared."], "caution": "Some of these results are doubtful; see the notes after them.", "values": {"formation_energy_eV_per_atom": -0.103, "energy_above_hull_meV_per_atom": 24, "cohesive_energy_eV_per_atom": 4.1, "band_gap_eV": 0.0, "states_at_fermi_level_per_eV_per_atom": 0.63, "unenhanced_sommerfeld_coefficient_mJ_per_K2_per_mol_of_atoms": 1.49, "density_g_per_cm3": 9.49, "volume_Å3_per_atom": 11.79, "magnetic_order": "antiferromagnetic", "kind_of_order_is_decided_in_this_method": false, "net_moment_μB_per_formula_unit": 0.0, "formation_energy_with_spin_orbit_eV_per_atom": -0.102, "band_gap_with_spin_orbit_eV": 0.0, "states_at_fermi_level_with_spin_orbit_per_eV_per_atom": 0.64, "dimensions_of_bonding": 3, "is_polar": false, "nearest_neighbours_Å": {"Ni–Ni": 2.45, "Ni–Zn": 2.55, "Ni–Sb": 2.57}, "neighbours": {"Ni1": "8 Ni (2 at 2.45, 4 at 2.52 and 2 at 2.69 Å), 2 Zn at 2.57 Å and 2 Sb at 2.58 Å [anticuboctahedron]", "Ni2": "8 Ni (4 at 2.52, 2 at 2.54 and 2 at 2.60 Å), 2 Zn at 2.55 Å and 2 Sb at 2.57 Å [anticuboctahedron]", "Zn": "12 Ni (6 at 2.55 and 6 at 2.57 Å) [anticuboctahedron]", "Sb": "12 Ni (6 at 2.57 and 6 at 2.58 Å) [anticuboctahedron]"}, "shortest_distances_of_other_pairs_Å": {"Zn–Sb": 3.61}, "lowest_mixture_of_other_formulas": [{"formula": "Ni", "share_of_atoms": 0.5}, {"formula": "NiSb", "space_group": "P6_3/mmc", "share_of_atoms": 0.25, "formation_energy_eV_per_atom": -0.255, "structure_is_from": "the Materials Project"}, {"formula": "NiZn", "space_group": "P4/mmm", "share_of_atoms": 0.25, "formation_energy_eV_per_atom": -0.254, "structure_is_from": "the Materials Project"}], "energy_above_that_mixture_meV_per_atom": 24}, "structure": {"cell": {"a": 5.14, "c": 4.123}, "sites": [["Ni", "3j", 0.5075, 0.4925, 0], ["Ni", "3k", 0.8315, 0.1685, 0.5], ["Zn", "1a", 0, 0, 0], ["Sb", "1d", "1/3", "2/3", 0.5]], "relaxed_in": "r²SCAN", "before_relaxation": {"source": "a calculated one from the Open Quantum Materials Database", "space_group": "P-6m2", "cell": {"a": 5.191, "c": 4.165}, "sites": [["Ni", "3j", 0.5072, 0.4928, 0], ["Ni", "3k", 0.8319, 0.1681, 0.5], ["Zn", "1a", 0, 0, 0], ["Sb", "1d", "1/3", "2/3", 0.5]]}}, "notes_on_the_results": {"notes": ["The relaxed crystal is itself among the listed phases, one from OQMD.", "The magnetic order is undecided, since the lowest states are too close to rank with confidence. DFT often gives a metal weak moments that the real one lacks, so this one's may not be real."]}, "run_times": {"relaxation_and_ground_state": ["The learned potential PET-OMat, first guess at the structure, which DFT may not use (8 atoms): 12 s on 4 vCPUs (Intel Xeon).", "r²SCAN single point, 13 runs (8 atoms): from 8 s (441 k-points, light settings) to 45 s (1,200 k-points, spin-polarised) on 4 vCPUs (AMD EPYC), summing to 5.3 min.", "r²SCAN single point, 6 runs (spin-polarised): from 12 s (16 atoms, 245 k-points, light settings) to 41 s (16 atoms, 600 k-points) on 16 vCPUs (AMD EPYC), summing to 2.1 min.", "r²SCAN relaxation, 2 runs (spin-polarised): 13 s (8 atoms, 441 k-points, 5 steps) and 63 s (16 atoms, 600 k-points, 4 steps) on 16 vCPUs (AMD EPYC).", "r²SCAN single point with band energies (16 atoms, 600 k-points, bands at 225 k-points, spin-polarised): 69 s on 16 vCPUs (AMD EPYC).", "r²SCAN single point with density of states (16 atoms, 108 k-points, 864-point k-mesh for the density of states, spin-polarised): 42 s on 16 vCPUs (AMD EPYC).", "r²SCAN+SOC single point with density of states (16 atoms, 108 k-points, 864-point k-mesh for the density of states): 1.9 min on 16 vCPUs (AMD EPYC).", "Together these used 2.3 vCPU-hours."]}}